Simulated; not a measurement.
{"formula": "C17H14AgClN2O5", "space_group": "P2_1/m", "property": "electric field gradients and quadrupole couplings", "method": {"name": "r²SCAN+rVV10", "program": "dft", "known_error": "In our tests on 74 crystals, 83 quadrupole couplings of various elements lay typically 10% from the measured ones, and within 25% four times in five, though small ones can be far off."}, "notes": ["The gradients are for atoms at rest. Vzz is the tensor's principal value of largest size. A coupling is the size of eQVzz/h, for the isotope's tabulated quadrupole moment Q (Stone, IAEA, INDC(NDS)-0833, 2021). A site's number counts its element's sites in the structure's order.", "Our tests had no ²H, and no ¹⁴N in a molecule. Where water or a CH₃, NH₃ or NH₄ group turns, a measured coupling is an average, and can be far smaller.", "The remaining notes are on the crystal's structure and ground state.", "r²SCAN+rVV10 puts Cu's and Ag's filled d levels too high, so such a compound's gap is typically 0.6 to 1.1 eV too narrow, and can close."], "caution": "Some of these results are doubtful; see the notes after them.", "values": {"sites": {"Ag": {"Vzz_1e21_V_per_m2": -22.6, "asymmetry": 0.5}, "C1": {"Vzz_1e21_V_per_m2": -0.55, "asymmetry": 0.91}, "C2": {"Vzz_1e21_V_per_m2": 5.73, "asymmetry": 0.17}, "C3": {"Vzz_1e21_V_per_m2": -0.75, "asymmetry": 0.77}, "C4": {"Vzz_1e21_V_per_m2": -1.57, "asymmetry": 0.35}, "C5": {"Vzz_1e21_V_per_m2": -2.34, "asymmetry": 0.06}, "C6": {"Vzz_1e21_V_per_m2": 3.24, "asymmetry": 0.88}, "C7": {"Vzz_1e21_V_per_m2": 3.3, "asymmetry": 0.9}, "C8": {"Vzz_1e21_V_per_m2": 2.7, "asymmetry": 0.75}, "C9": {"Vzz_1e21_V_per_m2": 2.97, "asymmetry": 0.26}, "C10": {"Vzz_1e21_V_per_m2": 2.97, "asymmetry": 0.24}, "O1": {"Vzz_1e21_V_per_m2": 19.4, "asymmetry": 0.0, "isotope": "17O", "quadrupole_coupling_size_MHz": 12.0, "highest_NQR_line_MHz": 3.6}, "O2": {"Vzz_1e21_V_per_m2": 19.4, "asymmetry": 0.01, "isotope": "17O", "quadrupole_coupling_size_MHz": 12.0, "highest_NQR_line_MHz": 3.6}, "O3": {"Vzz_1e21_V_per_m2": -17.3, "asymmetry": 0.26, "isotope": "17O", "quadrupole_coupling_size_MHz": 10.7, "highest_NQR_line_MHz": 3.18}, "O4": {"Vzz_1e21_V_per_m2": 19.8, "asymmetry": 0.02, "isotope": "17O", "quadrupole_coupling_size_MHz": 12.2, "highest_NQR_line_MHz": 3.67}, "N": {"Vzz_1e21_V_per_m2": -6.09, "asymmetry": 0.19, "isotope": "14N", "quadrupole_coupling_size_MHz": 3.01, "highest_NQR_line_MHz": 2.4}, "H1": {"Vzz_1e21_V_per_m2": 2.72, "asymmetry": 0.04, "isotope": "2H", "quadrupole_coupling_size_MHz": 0.188, "highest_NQR_line_MHz": 0.143}, "H2": {"Vzz_1e21_V_per_m2": 2.76, "asymmetry": 0.03, "isotope": "2H", "quadrupole_coupling_size_MHz": 0.191, "highest_NQR_line_MHz": 0.144}, "H3": {"Vzz_1e21_V_per_m2": 2.8, "asymmetry": 0.05, "isotope": "2H", "quadrupole_coupling_size_MHz": 0.193, "highest_NQR_line_MHz": 0.147}, "H4": {"Vzz_1e21_V_per_m2": 2.82, "asymmetry": 0.03, "isotope": "2H", "quadrupole_coupling_size_MHz": 0.195, "highest_NQR_line_MHz": 0.147}, "H5": {"Vzz_1e21_V_per_m2": 2.76, "asymmetry": 0.08, "isotope": "2H", "quadrupole_coupling_size_MHz": 0.191, "highest_NQR_line_MHz": 0.147}, "H6": {"Vzz_1e21_V_per_m2": 2.75, "asymmetry": 0.08, "isotope": "2H", "quadrupole_coupling_size_MHz": 0.19, "highest_NQR_line_MHz": 0.146}, "H7": {"Vzz_1e21_V_per_m2": 2.81, "asymmetry": 0.07, "isotope": "2H", "quadrupole_coupling_size_MHz": 0.194, "highest_NQR_line_MHz": 0.149}, "H8": {"Vzz_1e21_V_per_m2": 2.8, "asymmetry": 0.07, "isotope": "2H", "quadrupole_coupling_size_MHz": 0.194, "highest_NQR_line_MHz": 0.149}, "Cl": {"Vzz_1e21_V_per_m2": 0.3, "asymmetry": 0.56, "Vzz_axis": "along b", "isotope": "35Cl", "quadrupole_coupling_size_MHz": 0.59, "highest_NQR_line_MHz": 0.31}}}, "structure": {"cell": {"a": 5.227, "b": 15.278, "c": 10.776, "beta": 101.7}, "sites": [["Ag", "2a", 0, 0, 0], ["C", "2e", 0.0096, 0.25, 0.6566], ["C", "2e", 0.8206, 0.25, 0.5313], ["C", "2e", 0.926, 0.25, 0.4117], ["C", "4f", 0.0788, 0.0014, 0.458], ["C", "4f", 0.2224, 0.0043, 0.382], ["C", "4f", 0.3465, 0.0709, 0.8282], ["C", "4f", 0.3801, 0.5795, 0.8455], ["C", "4f", 0.3874, 0.0048, 0.2939], ["C", "4f", 0.4513, 0.0828, 0.2382], ["C", "4f", 0.4917, 0.5736, 0.2583], ["O", "2e", 0.0155, 0.25, 0.1428], ["O", "2e", 0.309, 0.25, 0.0014], ["O", "2e", 0.5854, 0.25, 0.528], ["O", "4f", 0.0917, 0.6726, 0.0516], ["N", "4f", 0.2783, 0.5041, 0.8779], ["H", "2e", 0.1383, 0.25, 0.4287], ["H", "2e", 0.2129, 0.25, 0.6471], ["H", "4f", 0.0301, 0.6931, 0.289], ["H", "4f", 0.1497, 0.6928, 0.6448], ["H", "4f", 0.2691, 0.1304, 0.8603], ["H", "4f", 0.3251, 0.6385, 0.8889], ["H", "4f", 0.371, 0.1449, 0.2602], ["H", "4f", 0.4473, 0.6356, 0.2979], ["Cl", "2e", 0.0364, 0.25, 0.0109]], "relaxed_in": "r²SCAN+rVV10", "starting_structure": "a measured one from the Crystallography Open Database"}, "ground_state": {"method": "r²SCAN+rVV10", "program": "dft", "energy_above_hull_meV_per_atom": 538, "magnetic_order": "none"}, "notes_on_the_results": {"notes": ["By Löwdin's projections, Cl's p orbital along the axis of Vzz holds 1.01 electrons, and the two across it 1.01 each on average. These counts move charge from anions to cations, so they compare only between sites with like neighbours, and to about 0.03 electron. In our tests an imbalance of under 0.2 electron followed the gradient poorly.", "Where the asymmetry is near 1, Vzz's sign and axis say little.", "The remaining notes are on the crystal's structure and ground state.", "Its volume ends 6% smaller than in the measured structure from which it began. The calculation leaves out thermal and zero-point expansion."]}, "run_times": {"this_property": ["r²SCAN+rVV10 single point with electric field gradients (80 atoms, 48 k-points): 32 s on 16 vCPUs (AMD EPYC).", "r²SCAN+rVV10 single point (80 atoms, 48 k-points): 63 s on 16 vCPUs (AMD EPYC).", "Together these used 25 vCPU-minutes."]}}